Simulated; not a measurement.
{"formula": "Mn4InSnC2", "space_group": "P-6m2", "property": "Bader charges", "method": {"name": "r²SCAN, with Bader's analysis of the density", "program": "our DFT code", "known_error": "In our tests on over 100 crystals, our DFT code's and VASP's mean charges of an element differed by 0.01 e in the median, and by about 0.3 e at most, in perchlorates, where our DFT code's match a calculation with all the electrons."}, "notes": ["Sites are numbered by element in the order of the structure's list, and are given only where an element's atoms differ by 0.05 e or more.", "A Bader charge is not an oxidation state: in a salt it's usually smaller, and in an alloy it also counts how the atoms share the space.", "Our own script averages the atoms' charges, and gives any maximum of the density on a bond between two like atoms of a non-metal or metalloid to those atoms.", "Electrons between the atoms, as in an electride, count as an atom's unless the density has a maximum there.", "The values leave out spin–orbit coupling.", "The remaining notes are on the crystal's structure and ground state.", "r²SCAN puts grey tin, the reference for Sn, about 0.1 eV per atom too far below white tin, the metal (against the real difference in Mehl et al., arXiv:2010.07168). So a metal's formation energy can be about 0.1 eV too high for each Sn atom, as our fit to measured intermetallics also finds, with a wide scatter. That changes its energy above the hull only where elemental Sn is a competing phase.", "r²SCAN can give a metal moments that are too large, or that the real one lacks, and can choose the wrong order."], "values": {"mean_charges_e": {"Mn": 0.85, "In": -0.22, "Sn": -0.34, "C": -1.43}, "charges_of_unlike_sites_e": {"Mn1": 0.89, "Mn2": 0.82}, "mean_basin_volumes_Å3": {"Mn": 10.4, "In": 20.8, "Sn": 22.4, "C": 10.4}}, "structure": {"cell": {"a": 3.055, "c": 13.087}, "sites": [["Mn", "2g", 0, 0, 0.322], ["Mn", "2h", "1/3", "2/3", 0.1733], ["In", "1a", 0, 0, 0], ["Sn", "1d", "1/3", "2/3", 0.5], ["C", "2i", "2/3", "1/3", 0.2462]], "relaxed_in": "r²SCAN", "starting_structure": "a calculated one from the Open Quantum Materials Database"}, "ground_state": {"method": "r²SCAN", "program": "our DFT code", "energy_above_hull_meV_per_atom": 95, "magnetic_order": "antiferromagnetic"}, "run_times": {"this_property": ["Our DFT code, r²SCAN single point with Bader charges (16 atoms, 512 k-points, spin-polarised): 48 s on 16 vCPUs (Intel Xeon)."]}}